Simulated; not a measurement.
{"series": "Guests making the same hops into vacancies of amorphous ZrB₂, in which only the guest changes", "guest": "Ta", "host": "amorphous ZrB₂", "what": "One Ta atom on a site of Zr, hopping into a vacancy of that site's element beside it. A real glass needn't diffuse by vacancies, which can close up, above all when it's warm.", "method": "Plane-wave PAW DFT in our DFT code, in neutral cells at the host's own lattice, with a Gaussian smearing of 0.1 eV and no vibrational terms. r²SCAN relaxed the atoms to about 0.025 eV/Å, and ran climbing-image elastic bands to 0.06, at the one k-point (¼, ¼, ¼) and without the program's default test that a top has only one unstable direction. Its energies are single points with a search for lower electronic states, on a shifted 2×2×2 mesh, with a smooth cutoff centred on 510 eV, and are extrapolated to no smearing. PBEsol and RPBE have the same structures, scaled to the host's volume in that functional, with no relaxation or search of their own, so a very low barrier can come out negative. They start from r²SCAN's state, or for a foreign guest from V to Ni afresh, with a moment on it.", "search": "The learned potential PET-MAD-S 1.6 tried 24 random vacancies, each with up to three of its nearest like atoms. 23 stayed open at both ends of a hop with a barrier, and each took its easiest such hop. r²SCAN ran 12 of them for the host's own atom, and these are among those that it confirmed. So they aren't a fair sample of all its sites, and probably favour that atom over a guest. A guest starts from that atom's band. The potential also relaxed three bowed paths for it, and r²SCAN ran the lowest that went another way, if that was about as low. Other neighbours' hops, and the vacancy's way back round the guest, weren't tried.", "definitions": "The substitution energy is that of exchanging a host atom for the guest, with both elements as reservoirs. It and the binding count from any lower state to which the host relaxed once its atom was put back (host_settled_by_eV). A vacancy's formation energy is against its own element too. The binding is positive where the guest makes the vacancy cheaper to form. The barrier is the path's top over its start. The activation over the host's own atom is the guest's barrier, less that atom's on the same hop and less the binding. An element's reference is its crystal, relaxed in each functional: body-centred cubic Ta; hexagonal close-packed Zr. A rate is (kT/h) exp(−barrier/kT), with that prefactor assumed, for a guest that is already at the start. It ignores the hop back, and so is no rate of diffusion. Neighbours lie within 0.45 Å of the sum of the two covalent radii. Charges and volumes are Bader's, and are null where the program warned of unstable basins at or beside the guest, and for Be, whose charges proved erratic. Moments are Hirshfeld's, and in a host that is otherwise no magnet a small one on the cell alone may be an artefact. atoms_near lists those within 3.6 Å of the guest, by their x, y and z from it in Å. band is at the one k-point, and gives each image's distance of the guest from its start in Å, and its energy in eV. Of the other bands, an unfinished one was usually stopped as too high, so its top is no saddle, and one to no well ends under 0.05 eV below its top. band's_warnings are the program's own codes. estimated_change_at_a_relaxed_volume_eV comes from the pressures and the bulk modulus, and isn't included in any value.", "lab_check": "This sort of host hasn't been checked. In metallic glasses, changes between guests in the main method's mean activation over the host's own atom missed those in measured activation energies of diffusion by 105% of their size.", "known_errors": "Sites differ, and one guest's barriers in one host scatter by a median 60% of their mean. A missed path leaves a barrier too high. Twice as many bowed paths from another seed moved 48 barriers by a mean of 0.000 eV (0.0% of their mean size). Going from the one k-point to the mesh moved 1309 barriers of voids and vacancies by a mean of 0.05 eV (5% of their mean size), and a 3×3×3 mesh then moved 16 voids' barriers by a mean of 0.02 eV (1% of their mean size). VASP's r²SCAN, on the same structures, differed from 23 barriers by a mean of 0.005 eV (0.5% of their mean size). The test of a top's order left 13 voids' barriers unchanged, 12 of them in metallic glasses. Three more, in trial cells of nitrides, gave no comparison, as the repeat found a lower start. No larger cell was tried.", "the_host": {"cells": "3 periodic cells with no surface, chosen from four or five for a low energy and no strong Bragg peak, though so small a cell can be partly ordered or demixed. Learned potentials quenched them from the melt (NEP89, under 1 GPa, at about 9 and 40 K/ps). The learned PET-MAD-S 1.6 annealed each briefly and kept whichever of 600 or more local disturbances, swaps of unlike atoms among them, lowered it, and r²SCAN relaxed it to about zero stress. Such a glass can still settle further, and a deposited film can be more porous, less pure or crystalline.", "atoms_in_a_cell": {"B": 80, "Zr": 40}, "in_r²SCAN_without_spin": {"density_g_cm3": 5.58, "one_cell's_rough_bulk_modulus_GPa": 190, "states_at_the_Fermi_level_per_eV_and_atom": 0.25, "mean_Bader_charges_e": {"B": -0.79, "Zr": 1.57}}}, "over_the_hops": {"on_Zr_sites": {"substitution_energy_eV": {"count": 4, "mean": {"r²SCAN": 0.59, "PBEsol": 0.57, "RPBE": 0.53}, "r²SCAN's_range": [-0.08, 1.18], "r²SCAN's_standard_error": 0.31, "methods'_agreement_beyond_0.05_eV": {"on_each_member's_sign": {"agree": 3, "disagree": 0, "too_close_to_tell": 1}, "on_each_pair's_order": {"agree": 6, "disagree": 0}}}, "binding_to_the_vacancy_eV": {"count": 4, "mean": {"r²SCAN": -0.08, "PBEsol": -0.07, "RPBE": -0.07}, "r²SCAN's_range": [-0.22, 0.1], "r²SCAN's_standard_error": 0.07, "methods'_agreement_beyond_0.05_eV": {"on_each_member's_sign": {"agree": 3, "disagree": 0, "too_close_to_tell": 1}, "on_each_pair's_order": {"agree": 5, "disagree": 0, "too_close_to_tell": 1}}}, "barrier_eV": {"count": 4, "mean": {"r²SCAN": 2.18, "PBEsol": 2.21, "RPBE": 2.14}, "r²SCAN's_range": [1.73, 2.7], "r²SCAN's_standard_error": 0.21, "methods'_agreement_beyond_0.05_eV": {"on_each_member's_sign": {"agree": 4, "disagree": 0}, "on_each_pair's_order": {"agree": 5, "disagree": 1}}}, "activation_over_the_host's_own_atom_eV": {"count": 4, "mean": {"r²SCAN": 0.97, "PBEsol": 0.88, "RPBE": 0.89}, "r²SCAN's_range": [0.38, 2.07], "r²SCAN's_standard_error": 0.38, "methods'_agreement_beyond_0.05_eV": {"on_each_member's_sign": {"agree": 4, "disagree": 0}, "on_each_pair's_order": {"agree": 6, "disagree": 0}}}}}, "hops": [{"hop": 1, "cell": 1, "between_sites_of": "Zr", "barrier_eV": {"r²SCAN": 1.73, "PBEsol": 1.77, "RPBE": 1.7}, "end_over_start_eV": {"r²SCAN": -1.21, "PBEsol": -1.13, "RPBE": -1.13}, "substitution_energy_eV": {"r²SCAN": 1.18, "PBEsol": 1.16, "RPBE": 1.06}, "binding_to_the_vacancy_eV": {"r²SCAN": 0.1, "PBEsol": 0.09, "RPBE": 0.08}, "activation_over_the_host's_own_atom_eV": {"r²SCAN": 0.55, "PBEsol": 0.48, "RPBE": 0.51}, "barrier_of_the_host's_own_atom_eV": {"r²SCAN": 1.09, "PBEsol": 1.2, "RPBE": 1.11}, "vacancy's_formation_energy_with_no_guest_eV": {"r²SCAN": 4.15, "PBEsol": 4.43, "RPBE": 3.87}, "log10_of_the_hop's_rate_per_s": {"100 °C": {"r²SCAN": -10.5, "PBEsol": -11.0, "RPBE": -10.1, "spread": 0.9}, "400 °C": {"r²SCAN": 0.2, "PBEsol": -0.1, "RPBE": 0.4, "spread": 0.5}}, "in_r²SCAN": {"with_no_vacancy": {"distance_from_the_site_Å": 0.3, "neighbours": {"B": {"count": 9, "shortest_Å": 2.33, "mean_Å": 2.54}, "Zr": {"count": 7, "shortest_Å": 2.89, "mean_Å": 3.23}}, "charge_e": 1.15, "volume_Å³": 15.5, "moment_μB": 0.0}, "at_the_start": {"neighbours": {"B": {"count": 9, "shortest_Å": 2.28, "mean_Å": 2.52}, "Zr": {"count": 6, "shortest_Å": 2.91, "mean_Å": 3.27}}, "charge_e": 1.22, "volume_Å³": 15.9, "moment_μB": 0.0, "atoms_near": "B -1.06 -0.32 -1.99; B -0.39 -1.86 -1.41; B 1.80 0.84 -1.38; B 1.26 -2.00 -0.73; B 2.33 -0.66 -0.61; B -2.03 -1.20 -0.87; B -1.66 2.00 0.07; B 1.05 1.14 2.17; B 0.10 -2.87 0.22; Zr 1.62 -1.41 1.97; Zr 1.10 -0.76 -2.92; Zr 0.10 3.13 0.98; Zr 2.94 1.46 0.65; Zr -3.34 0.37 0.47; B 0.49 0.10 3.40; Zr -1.88 -2.44 1.59; B -2.13 2.19 1.78; B -0.39 -1.32 3.28"}, "at_the_top": {"neighbours": {"B": {"count": 8, "shortest_Å": 2.1, "mean_Å": 2.52}, "Zr": {"count": 5, "shortest_Å": 2.94, "mean_Å": 3.33}}, "charge_e": 1.36, "volume_Å³": 16.5, "moment_μB": 0.0, "atoms_near": "B -0.61 -1.64 -1.17; B -1.43 1.23 1.27; B 2.35 -0.41 -0.49; B -2.21 1.07 -0.18; B -0.88 2.30 -0.01; B -1.52 -2.10 0.13; B -0.69 -0.91 -2.70; B 2.63 1.17 -0.54; Zr 0.59 2.08 2.00; B 0.07 -3.01 -0.31; B 0.73 3.09 -0.16; Zr 1.61 -1.98 -2.02; Zr -2.88 -0.67 1.45; B 2.63 0.41 -2.07; Zr -2.90 -0.78 -1.61; B 2.85 -1.88 0.32; B 1.48 0.07 3.12; B -1.45 0.86 -3.02; B 2.46 2.55 0.36"}, "moving_most_across_the_top": "the guest", "at_the_end": {"neighbours": {"B": {"count": 12, "shortest_Å": 2.32, "mean_Å": 2.54}, "Zr": {"count": 6, "shortest_Å": 3.09, "mean_Å": 3.26}}, "charge_e": 1.47, "volume_Å³": 13.6, "moment_μB": 0.0}, "jump_Å": 2.82, "neighbours_left_behind": 10, "other_atoms_that_moved_over_1_Å": [], "band": [[0.0, 0.0], [0.3, 0.46], [0.9, 1.53], [1.5, 1.82], [2.2, 0.67], [2.7, -0.95], [2.8, -1.2]], "moved_with_spin": false, "rise_in_the_cell's_pressure_from_start_to_top_GPa": 0.33, "estimated_change_at_a_relaxed_volume_eV": {"barrier": 0.01}}}, {"hop": 2, "cell": 1, "between_sites_of": "Zr", "barrier_eV": {"r²SCAN": 1.96, "PBEsol": 2.12, "RPBE": 1.96}, "end_over_start_eV": {"r²SCAN": 0.11, "PBEsol": 0.2, "RPBE": 0.22}, "substitution_energy_eV": {"r²SCAN": 1.04, "PBEsol": 0.99, "RPBE": 0.92}, "binding_to_the_vacancy_eV": {"r²SCAN": -0.12, "PBEsol": -0.15, "RPBE": -0.13}, "activation_over_the_host's_own_atom_eV": {"r²SCAN": 0.38, "PBEsol": 0.32, "RPBE": 0.38}, "barrier_of_the_host's_own_atom_eV": {"r²SCAN": 1.7, "PBEsol": 1.94, "RPBE": 1.72}, "vacancy's_formation_energy_with_no_guest_eV": {"r²SCAN": 3.8, "PBEsol": 4.2, "RPBE": 3.57}, "log10_of_the_hop's_rate_per_s": {"100 °C": {"r²SCAN": -13.5, "PBEsol": -15.7, "RPBE": -13.6, "spread": 2.2}, "400 °C": {"r²SCAN": -1.5, "PBEsol": -2.7, "RPBE": -1.5, "spread": 1.2}}, "in_r²SCAN": {"with_no_vacancy": {"distance_from_the_site_Å": 0.1, "neighbours": {"B": {"count": 9, "shortest_Å": 2.43, "mean_Å": 2.53}, "Zr": {"count": 7, "shortest_Å": 3.07, "mean_Å": 3.25}}, "charge_e": 1.21, "volume_Å³": 15.5, "moment_μB": 0.0}, "at_the_start": {"neighbours": {"B": {"count": 10, "shortest_Å": 2.42, "mean_Å": 2.58}, "Zr": {"count": 6, "shortest_Å": 3.03, "mean_Å": 3.23}}, "charge_e": 1.18, "volume_Å³": 15.9, "moment_μB": 0.0, "atoms_near": "B -2.28 -0.47 -0.65; B 0.85 -1.62 1.62; B -2.22 0.68 0.81; B -1.32 0.01 -2.12; B -1.29 0.24 2.14; B 0.65 -2.44 0.15; B 1.75 1.60 0.93; B 0.42 -0.33 2.56; B -0.37 1.59 -2.25; B 1.16 1.34 2.40; Zr -1.82 -2.08 1.23; Zr -0.76 2.81 1.21; Zr 1.93 2.16 -1.26; Zr -0.93 -2.49 -1.74; B 2.58 -2.03 -0.58; Zr 1.03 -0.28 -3.17; B -0.29 1.16 3.23; B -0.26 3.18 -1.38; Zr -2.61 1.99 -1.23"}, "at_the_top": {"neighbours": {"B": {"count": 6, "shortest_Å": 2.13, "mean_Å": 2.32}, "Zr": {"count": 7, "shortest_Å": 3.05, "mean_Å": 3.56}}, "charge_e": 1.16, "volume_Å³": 18.6, "moment_μB": 0.0, "atoms_near": "B -0.60 -1.53 1.36; B 1.08 -1.73 -1.08; B 0.17 2.25 0.61; B -1.18 -0.09 2.05; B -0.36 1.42 1.90; B -0.86 -2.24 -0.22; B 1.81 2.43 0.30; Zr 0.36 2.50 -1.72; Zr 2.28 0.06 -2.26; B 2.74 -1.64 -0.49; B 1.35 2.16 2.03; B 0.58 -1.80 -2.67; B -2.88 0.60 1.65; B -1.16 -3.03 1.39; B -0.05 -3.17 -1.63; Zr 1.29 -3.26 0.72"}, "moving_most_across_the_top": "the guest", "at_the_end": {"neighbours": {"B": {"count": 11, "shortest_Å": 2.39, "mean_Å": 2.57}, "Zr": {"count": 8, "shortest_Å": 3.02, "mean_Å": 3.48}}, "charge_e": 1.35, "volume_Å³": 15.1, "moment_μB": 0.0}, "jump_Å": 3.34, "neighbours_left_behind": 11, "other_atoms_that_moved_over_1_Å": ["B 1.1"], "band": [[0.0, 0.0], [0.4, 0.63], [1.1, 1.57], [1.7, 2.08], [2.6, 1.42], [3.2, 0.47], [3.4, 0.31], [3.3, 0.12]], "moved_with_spin": false, "rise_in_the_cell's_pressure_from_start_to_top_GPa": 0.59, "estimated_change_at_a_relaxed_volume_eV": {"barrier": 0.01}}, "notes_on_the_results": {"doubts": ["At the end, a host atom lies over 1 Å from its place in the hop of the host's own atom."]}}, {"hop": 3, "cell": 2, "between_sites_of": "Zr", "barrier_eV": {"r²SCAN": 2.35, "PBEsol": 2.51, "RPBE": 2.33}, "end_over_start_eV": {"r²SCAN": -0.34, "PBEsol": -0.47, "RPBE": -0.31}, "substitution_energy_eV": {"r²SCAN": 0.21, "PBEsol": 0.17, "RPBE": 0.17}, "binding_to_the_vacancy_eV": {"r²SCAN": -0.07, "PBEsol": -0.04, "RPBE": -0.06}, "activation_over_the_host's_own_atom_eV": {"r²SCAN": 0.87, "PBEsol": 0.84, "RPBE": 0.82}, "barrier_of_the_host's_own_atom_eV": {"r²SCAN": 1.54, "PBEsol": 1.71, "RPBE": 1.58}, "vacancy's_formation_energy_with_no_guest_eV": {"r²SCAN": 5.12, "PBEsol": 5.4, "RPBE": 4.78}, "log10_of_the_hop's_rate_per_s": {"100 °C": {"r²SCAN": -18.8, "PBEsol": -21.0, "RPBE": -18.6, "spread": 2.4}, "400 °C": {"r²SCAN": -4.4, "PBEsol": -5.6, "RPBE": -4.3, "spread": 1.3}}, "in_r²SCAN": {"with_no_vacancy": {"distance_from_the_site_Å": 0.0, "neighbours": {"B": {"count": 10, "shortest_Å": 2.32, "mean_Å": 2.48}, "Zr": {"count": 6, "shortest_Å": 2.95, "mean_Å": 3.2}}, "charge_e": 1.25, "volume_Å³": 14.1, "moment_μB": 0.0}, "at_the_start": {"neighbours": {"B": {"count": 10, "shortest_Å": 2.3, "mean_Å": 2.47}, "Zr": {"count": 5, "shortest_Å": 2.95, "mean_Å": 3.2}}, "charge_e": 1.31, "volume_Å³": 14.1, "moment_μB": 0.0, "atoms_near": "B 1.24 0.73 -1.79; B 0.40 1.38 1.87; B 1.94 -0.75 -1.22; B 1.24 -0.06 2.07; B -2.15 -0.97 0.60; B -0.84 -2.09 1.12; B -0.03 1.89 -1.67; B -0.85 2.36 -0.29; B -1.13 1.87 1.33; B 0.09 -2.59 -0.31; Zr -2.60 0.71 -1.20; Zr 2.82 0.87 0.52; Zr -1.12 -0.32 2.80; Zr 0.02 -1.75 -2.70"}, "at_the_top": {"neighbours": {"B": {"count": 7, "shortest_Å": 2.1, "mean_Å": 2.48}, "Zr": {"count": 6, "shortest_Å": 3.0, "mean_Å": 3.45}}, "charge_e": 1.37, "volume_Å³": 16.3, "moment_μB": 0.0, "atoms_near": "B -1.18 -1.58 -0.70; B 1.12 0.59 -1.72; B 0.36 1.27 1.85; B -1.95 -1.01 0.82; B 0.13 1.94 -1.87; B 0.24 -2.69 -1.03; B 2.73 0.21 -1.09; Zr 1.96 2.26 0.23; B -0.53 2.64 1.53; B -3.12 0.14 0.30; B 2.00 0.79 2.30; Zr -0.97 -0.58 -2.94; Zr -2.03 0.88 2.32; B -1.63 -1.57 2.46"}, "moving_most_across_the_top": "the guest", "at_the_end": {"neighbours": {"B": {"count": 11, "shortest_Å": 2.38, "mean_Å": 2.6}, "Zr": {"count": 6, "shortest_Å": 3.26, "mean_Å": 3.45}}, "charge_e": 1.58, "volume_Å³": 14.3, "moment_μB": 0.0}, "jump_Å": 3.08, "neighbours_left_behind": 10, "other_atoms_that_moved_over_1_Å": [], "band": [[0.0, 0.0], [0.4, 0.49], [0.9, 1.55], [1.6, 2.27], [2.2, 1.1], [2.7, -0.14], [3.1, -0.45]], "moved_with_spin": false, "rise_in_the_cell's_pressure_from_start_to_top_GPa": 0.56, "estimated_change_at_a_relaxed_volume_eV": {"barrier": 0.02}}}, {"hop": 4, "cell": 3, "between_sites_of": "Zr", "barrier_eV": {"r²SCAN": 2.7, "PBEsol": 2.44, "RPBE": 2.58}, "end_over_start_eV": {"r²SCAN": 1.05, "PBEsol": 0.83, "RPBE": 0.96}, "substitution_energy_eV": {"r²SCAN": -0.08, "PBEsol": -0.03, "RPBE": -0.05}, "binding_to_the_vacancy_eV": {"r²SCAN": -0.22, "PBEsol": -0.19, "RPBE": -0.18}, "activation_over_the_host's_own_atom_eV": {"r²SCAN": 2.07, "PBEsol": 1.89, "RPBE": 1.85}, "barrier_of_the_host's_own_atom_eV": {"r²SCAN": 0.85, "PBEsol": 0.74, "RPBE": 0.92}, "vacancy's_formation_energy_with_no_guest_eV": {"r²SCAN": 3.72, "PBEsol": 4.1, "RPBE": 3.45}, "log10_of_the_hop's_rate_per_s": {"100 °C": {"r²SCAN": -23.6, "PBEsol": -20.1, "RPBE": -21.9, "spread": 3.5}, "400 °C": {"r²SCAN": -7.1, "PBEsol": -5.1, "RPBE": -6.2, "spread": 2.0}}, "in_r²SCAN": {"with_no_vacancy": {"distance_from_the_site_Å": 0.1, "neighbours": {"B": {"count": 9, "shortest_Å": 2.21, "mean_Å": 2.4}, "Zr": {"count": 7, "shortest_Å": 2.92, "mean_Å": 3.23}}, "charge_e": 1.17, "volume_Å³": 14.2, "moment_μB": 0.0}, "at_the_start": {"neighbours": {"B": {"count": 9, "shortest_Å": 2.19, "mean_Å": 2.4}, "Zr": {"count": 6, "shortest_Å": 2.9, "mean_Å": 3.24}}, "charge_e": null, "moment_μB": 0.0, "atoms_near": "B 0.14 0.39 2.15; B -1.35 0.99 1.52; B 0.27 -0.38 -2.30; B 0.00 -2.29 0.57; B 1.59 0.57 -1.67; B 0.93 -1.44 1.68; B -1.34 0.28 -1.98; B -2.53 -0.18 0.68; B 2.55 0.68 -0.33; Zr 1.97 -1.87 -1.04; Zr -1.17 -2.34 -1.52; Zr -2.47 2.19 -0.44; Zr -1.46 -1.51 2.63; Zr -0.03 2.27 -2.49; Zr 2.69 0.27 2.10"}, "at_the_top": {"neighbours": {"B": {"count": 8, "shortest_Å": 2.29, "mean_Å": 2.59}, "Zr": {"count": 5, "shortest_Å": 2.86, "mean_Å": 3.31}}, "charge_e": 1.31, "volume_Å³": 17.7, "moment_μB": 0.0, "atoms_near": "B -0.16 -1.33 1.87; B 1.31 -0.79 -1.75; B -1.82 -0.74 1.36; B 2.33 -0.71 -0.43; B -1.89 1.01 1.65; B -0.07 -1.72 -2.19; B -1.67 -1.11 -1.97; Zr -0.36 0.84 -2.71; B -1.50 2.45 0.62; Zr -2.92 0.63 -0.61; B -1.50 2.51 -1.23; Zr 2.41 -1.23 1.99; B -2.83 -1.81 0.31; B 3.35 0.39 0.40; B 0.61 -2.99 1.61"}, "moving_most_across_the_top": "the guest", "at_the_end": {"neighbours": {"B": {"count": 8, "shortest_Å": 2.39, "mean_Å": 2.56}, "Zr": {"count": 7, "shortest_Å": 3.28, "mean_Å": 3.58}}, "charge_e": 1.34, "volume_Å³": 17.2, "moment_μB": 0.0}, "jump_Å": 3.18, "neighbours_left_behind": 11, "other_atoms_that_moved_over_1_Å": [], "band": [[0.0, 0.0], [0.2, 0.37], [0.8, 2.05], [1.5, 2.71], [2.3, 1.83], [2.7, 1.44], [2.6, 0.96], [3.2, 0.95]], "moved_with_spin": false, "rise_in_the_cell's_pressure_from_start_to_top_GPa": -1.03, "estimated_change_at_a_relaxed_volume_eV": {"barrier": -0.03}}}], "run_times": ["r²SCAN relaxations and elastic bands in our DFT code, for a hop into a vacancy, 4 runs (119 atoms): 21 to 36 s each on one H200.", "searches for lower electronic states, and single points in r²SCAN, PBEsol and RPBE, in our DFT code, 5 runs (119 to 120 atoms): 20 to 60 s each on one H200.", "a search for paths on the learned potential PET-MAD-S 1.6, 4 runs (119 atoms): 742 to 836 s each on 4 vCPUs (AMD EPYC).", "r²SCAN relaxations and elastic bands in our DFT code, for a hop into a vacancy, 4 runs (119 atoms): 21 to 28 s each on one H100.", "searches for lower electronic states, and single points in r²SCAN, PBEsol and RPBE, in our DFT code, 10 runs (119 to 120 atoms): 23 to 63 s each on one H100.", "r²SCAN relaxations in our DFT code, of a guest on the host's site, 4 runs (120 atoms): 69 to 587 s each on 8 vCPUs (AMD EPYC, Intel Xeon).", "r²SCAN relaxation of an element's crystal in our DFT code, 2 runs (1 to 2 atoms): 11 to 12 s each on 8 vCPUs (AMD EPYC).", "PBEsol relaxation of an element's crystal in our DFT code, 2 runs (1 to 2 atoms): 8 s each on 8 vCPUs (AMD EPYC).", "RPBE relaxation of an element's crystal in our DFT code, 2 runs (1 to 2 atoms): 9 s each on 8 vCPUs (AMD EPYC)."]}